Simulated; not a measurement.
{"material": "amorphous SiO₂/largely crystalline HfO₂ with an oxide layer of 50% Sn and 50% Ti, at 10.9×10¹⁴ cations/cm²", "family": "thinner and thicker dipole layers between amorphous silica and largely crystalline hafnia", "design": {"dopant": "Ti", "codopant": "Sn", "share": 50, "cations": 12}, "added_cations_1e14_per_cm2": {"Sn": 5.44, "Ti": 5.44}, "method": "Learned potentials made this structure. NEP89 quenched the two films, and PET-MAD relaxed them, and then, with every mass set to 25 u, melted the middle of the stack at 5000 K, held it at 3200 K for 4.5 ps, cooled it to 1400 K in 9 ps and then to 100 K, and relaxed it. r²SCAN at 500 eV (PAW, Γ point, dipole correction) then relaxed it for up to 12 steps, towards 0.12 eV/Å. Atoms tagged 0 stayed where the potentials put them, and those tagged 2 moved as one body. The undoped stacks' and crystalline oxides' values were calculated beforehand in the DFT code, with the same PAW files. A threshold shift is the vacuum step of a blank, which is the same stack with a layer of HfO₂, less this stack's. The blank's layer has as many cations as this one. What HSE06 adds to the blank is taken from a blank with eight. No cell was tested for whether bonds still join the silica to the hafnia.", "check_against_measurements": "At this dose the method failed its check. With La, Al and Y, mean shifts from the blank were 0.37 V off, where predicting no shift gives 0.29, though the three came out in the measured order. From the stack with no layer, which wasn't the check's zero, they were 0.20 V off. The measured values were interpolated or scaled from other doses, and the other elements and quantities are unchecked at this one. No measured shift was compared for Sn. Measured with Ti alone, in other stacks: about +0.25 V for 1 nm of its oxide (Maeng et al., Applied Physics Letters 96, 082905, 2010).", "limits": "There is no silicon channel, gate metal or fixed charge, and the layer was put at the interface by hand. The potentials have no explicit long-range electrostatics. PET-MAD's energies favour large dipoles more than r²SCAN's do, so it probably exaggerates differences between layers. The slab's free faces can set its gap. The melt's height is fixed by an assumed volume for each oxide, which the added thickness mostly repeats.", "note": "This is one small glass. Its step scatters from glass to glass by 0.6 to 1.2 V, depending on the layer, so only the mean of many is a prediction. A state's shares are as the DFT code divides it among the atoms, and another division would give other shares.", "zero_of_the_shifts": "The blank only adds HfO₂ to HfO₂, which should shift nothing, yet its vacuum step lies 0.41 ± 0.05 V from that of the stack with no layer, for an unknown cause. So the zero of these shifts is unsure by about that much, and those from the blank were mostly more negative than the measured ones. This layer's mean shift is negative from the blank and positive from the stack with no layer, so the calculation doesn't show which way it moves a threshold.", "threshold_shift_of_all_cells_V": {"mean": -0.137, "standard_error": 0.065, "cells": 120, "mean_from_the_stack_with_no_layer": 0.294}, "r2SCAN": {"vacuum_step_hafnia_less_silica_eV": -0.588, "slab_gap_eV": 2.789, "highest_filled_state_shares": {"O": 0.94, "Si": 0.0, "Hf": 0.05, "Sn": 0.0, "Ti": 0.01}, "lowest_empty_state_shares": {"O": 0.53, "Si": 0.04, "Hf": 0.01, "Sn": 0.34, "Ti": 0.09}, "threshold_shift_V": -1.258, "largest_force_left_eV_per_angstrom": 0.114, "dopants": {"Sn": {"effective_coordination_number": 4.46, "oxygen_bond_angstrom": 1.994, "share_of_its_oxygens_on_Si": 0.5, "share_of_its_oxygens_on_Hf": 0.14}, "Ti": {"effective_coordination_number": 4.42, "oxygen_bond_angstrom": 1.879, "share_of_its_oxygens_on_Si": 0.12, "share_of_its_oxygens_on_Hf": 0.62}}, "Si_O_Si_bridges": 39, "oxygens_on_one_Si": 18, "O_O_bonds": 0}, "structure_from_the_learned_potentials": {"cell_angstrom": [10.5, 10.5, 31.0], "elements": "O O Si O O O O Si Si O O Si O O O Si O O Si Si Si O O Si O O O Si O O Si Si O O O O O Si Si O O O Si Si O O Si O O Si O O O O O O O O O Si O Si Si O O O O Si Si O O Si O Hf O Hf O Hf Hf O O Hf Hf O O O O Hf O O O O O O O Hf O Hf O Hf O Hf O O Hf O O Hf O O O Hf O Hf O O O O O Hf O O O Hf O O O O Hf Hf O Hf Hf Hf O O O Hf O O O O O Hf O Sn O Ti O O O O Ti O O O O O O O O Sn O Ti O Ti O O Sn O O O O O Ti Sn Sn Sn O Ti", "tags": "011101000101001110010010000011001100010010101110111010100001101011110111112211121121222211222112111112122111222222221111121112121221121222211222111111111111111111111111111111111111", "positions_angstrom": [[2.293, 9.936, 7.474], [8.261, 0.422, 9.774], [4.98, 6.741, 17.48], [2.974, 3.631, 12.277], [10.026, 10.475, 7.679], [8.961, 7.536, 12.19], [7.614, 9.796, 6.37], [3.198, 8.731, 6.88], [0.568, 2.601, 8.947], [6.362, 9.819, 11.122], [9.346, 1.275, 5.582], [3.521, 9.911, 13.219], [1.461, 1.271, 8.955], [9.196, 4.045, 5.714], [6.714, 0.228, 14.194], [6.301, 5.836, 10.076], [8.124, 8.343, 9.749], [6.15, 9.936, 8.526], [1.002, 10.329, 8.374], [4.876, 3.421, 9.411], [3.392, 6.002, 7.756], [3.493, 7.612, 8.032], [8.132, 1.896, 11.968], [0.441, 7.893, 6.079], [5.853, 1.203, 6.564], [0.282, 7.858, 7.721], [1.754, 5.787, 7.822], [6.083, 5.442, 7.021], [7.851, 5.909, 10.525], [1.826, 1.445, 11.455], [0.398, 6.431, 8.531], [9.341, 2.633, 6.503], [5.895, 4.277, 10.305], [3.835, 2.49, 10.154], [2.081, 8.043, 5.807], [0.166, 2.857, 7.405], [4.703, 9.292, 6.398], [2.478, 2.814, 10.976], [6.062, 10.117, 6.909], [10.09, 9.16, 5.498], [4.56, 8.665, 13.055], [6.029, 2.026, 9.025], [3.537, 3.96, 13.777], [9.2, 10.286, 6.274], [1.109, 9.604, 9.868], [1.499, 3.599, 9.888], [1.218, 10.445, 11.293], [9.614, 5.577, 7.936], [2.148, 9.623, 12.337], [7.661, 5.707, 17.849], [9.786, 2.414, 9.933], [6.267, 6.156, 8.464], [2.41, 6.868, 13.333], [4.55, 5.86, 6.555], [4.334, 0.742, 12.732], [10.116, 6.56, 5.567], [7.469, 5.895, 6.248], [5.995, 3.833, 7.025], [8.076, 2.392, 7.483], [7.208, 9.704, 9.756], [5.708, 7.534, 18.695], [9.087, 5.544, 6.359], [9.134, 1.251, 10.839], [3.85, 4.76, 8.726], [6.871, 2.436, 18.358], [7.831, 5.499, 13.552], [5.279, 6.74, 10.952], [8.776, 6.842, 13.669], [6.465, 2.39, 7.507], [10.143, 0.247, 11.634], [10.378, 6.747, 10.047], [8.871, 7.168, 10.618], [8.224, 7.956, 14.714], [8.142, 0.688, 21.376], [4.572, 0.548, 23.492], [8.064, 1.81, 25.071], [2.846, 2.048, 21.375], [2.925, 8.959, 16.497], [1.618, 6.224, 17.968], [6.31, 2.961, 25.5], [6.18, 5.647, 17.125], [6.216, 3.473, 20.04], [9.81, 4.395, 23.969], [2.138, 0.251, 17.222], [4.571, 5.797, 23.487], [9.817, 0.519, 25.446], [1.06, 0.553, 23.488], [4.566, 7.057, 25.069], [8.346, 7.138, 17.578], [9.744, 9.798, 21.789], [9.819, 8.21, 25.498], [8.067, 8.526, 23.685], [4.569, 8.524, 23.68], [6.198, 9.898, 21.92], [7.048, 10.126, 16.976], [4.565, 1.81, 25.072], [6.478, 1.945, 21.347], [2.822, 3.111, 19.518], [1.648, 7.679, 21.096], [5.966, 0.565, 18.359], [10.444, 2.275, 16.736], [1.061, 1.81, 25.07], [9.246, 1.25, 18.665], [1.061, 3.277, 23.679], [1.063, 7.06, 25.065], [2.844, 10.023, 21.687], [4.119, 2.819, 14.833], [8.147, 6.063, 21.372], [6.32, 0.519, 25.443], [4.564, 3.271, 23.677], [2.813, 5.768, 25.431], [9.817, 9.647, 23.972], [8.06, 5.803, 23.488], [2.812, 4.39, 23.966], [8.061, 3.276, 23.681], [1.055, 5.801, 23.485], [4.186, 7.66, 20.763], [2.792, 4.98, 21.887], [7.302, 10.286, 19.701], [6.227, 8.531, 20.325], [6.392, 4.583, 21.803], [2.814, 8.208, 25.497], [1.292, 1.783, 19.419], [4.536, 0.819, 21.338], [9.734, 1.827, 21.39], [6.314, 5.768, 25.444], [1.681, 4.805, 19.507], [6.314, 8.209, 25.502], [0.93, 5.727, 21.282], [6.32, 9.643, 23.974], [8.072, 0.552, 23.49], [0.967, 0.884, 21.25], [4.637, 5.844, 21.446], [6.312, 4.394, 23.971], [7.487, 5.195, 19.47], [9.812, 2.961, 25.498], [2.814, 0.518, 25.439], [8.066, 7.057, 25.073], [2.813, 2.959, 25.496], [4.621, 7.927, 16.404], [10.048, 9.641, 17.094], [1.066, 8.527, 23.675], [9.81, 5.769, 25.441], [2.817, 9.643, 23.972], [9.905, 3.44, 14.148], [8.02, 3.524, 13.656], [0.15, 6.826, 19.342], [0.66, 3.426, 15.442], [4.537, 4.508, 19.924], [7.531, 2.705, 15.569], [4.701, 2.007, 19.549], [2.498, 8.225, 18.444], [2.943, 1.669, 16.268], [3.139, 10.06, 14.804], [8.25, 7.882, 20.21], [0.859, 5.131, 16.438], [4.806, 1.048, 16.663], [1.72, 2.039, 14.997], [9.749, 4.668, 21.752], [8.67, 4.592, 17.267], [9.875, 7.118, 21.864], [6.317, 0.815, 12.36], [4.645, 5.146, 13.611], [10.059, 8.267, 20.455], [10.26, 6.378, 14.12], [0.297, 0.484, 18.144], [1.659, 7.52, 16.075], [4.666, 9.998, 19.671], [5.828, 1.732, 15.083], [0.701, 9.861, 19.749], [6.207, 2.763, 13.254], [3.595, 5.931, 17.722], [6.38, 7.043, 21.694], [2.191, 4.517, 14.523], [1.42, 6.263, 14.708], [8.372, 8.77, 16.506], [4.264, 6.812, 12.644], [8.6, 2.644, 17.346], [2.835, 2.926, 17.499], [2.79, 8.708, 20.231]]}, "structure_after_r2SCAN": {"cell_angstrom": [10.5, 10.5, 31.0], "elements": "O O Si O O O O Si Si O O Si O O O Si O O Si Si Si O O Si O O O Si O O Si Si O O O O O Si Si O O O Si Si O O Si O O Si O O O O O O O O O Si O Si Si O O O O Si Si O O Si O Hf O Hf O Hf Hf O O Hf Hf O O O O Hf O O O O O O O Hf O Hf O Hf O Hf O O Hf O O Hf O O O Hf O Hf O O O O O Hf O O O Hf O O O O Hf Hf O Hf Hf Hf O O O Hf O O O O O Hf O Sn O Ti O O O O Ti O O O O O O O O Sn O Ti O Ti O O Sn O O O O O Ti Sn Sn Sn O Ti", "tags": "011101000101001110010010000011001100010010101110111010100001101011110111112211121121222211222112111112122111222222221111121112121221121222211222111111111111111111111111111111111111", "positions_angstrom": [[2.293, 9.936, 7.474], [8.265, 0.41, 9.713], [4.455, 6.73, 17.246], [2.902, 3.735, 12.165], [10.026, 10.475, 7.679], [8.756, 7.656, 12.042], [7.614, 9.796, 6.37], [3.198, 8.731, 6.88], [0.568, 2.601, 8.947], [6.42, 9.737, 11.096], [9.346, 1.275, 5.582], [3.418, 9.912, 13.131], [1.461, 1.271, 8.955], [9.196, 4.045, 5.714], [6.581, 0.253, 14.085], [6.289, 5.828, 10.073], [8.134, 8.318, 9.571], [6.15, 9.936, 8.526], [1.002, 10.329, 8.374], [4.869, 3.423, 9.408], [3.392, 6.002, 7.756], [3.493, 7.612, 8.032], [8.002, 1.906, 11.863], [0.441, 7.893, 6.079], [5.853, 1.203, 6.564], [0.282, 7.858, 7.721], [1.754, 5.787, 7.822], [6.083, 5.442, 7.021], [7.858, 5.887, 10.443], [1.791, 1.466, 11.427], [0.398, 6.431, 8.531], [9.341, 2.633, 6.503], [5.888, 4.269, 10.305], [3.815, 2.482, 10.117], [2.081, 8.043, 5.807], [0.166, 2.857, 7.405], [4.703, 9.292, 6.398], [2.452, 2.826, 10.928], [6.062, 10.117, 6.909], [10.09, 9.16, 5.498], [4.456, 8.66, 13.031], [6.029, 2.026, 9.025], [3.348, 4.032, 13.701], [9.2, 10.286, 6.274], [1.041, 9.612, 9.854], [1.488, 3.619, 9.841], [1.143, 10.478, 11.267], [9.614, 5.577, 7.936], [2.059, 9.605, 12.261], [7.132, 5.802, 17.611], [9.771, 2.429, 9.912], [6.267, 6.156, 8.464], [2.256, 6.829, 13.077], [4.55, 5.86, 6.555], [4.25, 0.707, 12.597], [10.116, 6.56, 5.567], [7.469, 5.895, 6.248], [5.995, 3.833, 7.025], [8.076, 2.392, 7.483], [7.237, 9.676, 9.711], [5.111, 7.494, 18.515], [9.087, 5.544, 6.359], [9.071, 1.28, 10.799], [3.85, 4.76, 8.726], [6.44, 2.568, 18.152], [7.542, 5.563, 13.332], [5.255, 6.726, 10.941], [8.518, 6.882, 13.47], [6.465, 2.39, 7.507], [10.084, 0.306, 11.618], [10.378, 6.754, 10.04], [8.837, 7.177, 10.512], [7.95, 7.974, 14.506], [7.558, 0.817, 21.117], [3.942, 0.681, 23.202], [7.434, 1.942, 24.781], [2.266, 2.18, 21.071], [2.498, 9.0, 16.294], [1.075, 6.312, 17.691], [5.68, 3.094, 25.21], [5.656, 5.645, 16.89], [5.624, 3.614, 19.756], [9.18, 4.528, 23.679], [1.697, 0.306, 16.959], [3.941, 5.93, 23.197], [9.186, 0.652, 25.156], [0.43, 0.686, 23.198], [3.936, 7.19, 24.779], [7.734, 7.262, 17.321], [9.141, 9.916, 21.49], [9.189, 8.343, 25.208], [7.437, 8.658, 23.395], [3.938, 8.657, 23.39], [5.571, 10.021, 21.632], [6.564, 10.212, 16.754], [3.934, 1.943, 24.782], [5.882, 2.055, 21.047], [2.269, 3.212, 19.207], [1.058, 7.768, 20.846], [5.52, 0.708, 18.157], [10.041, 2.402, 16.511], [0.431, 1.943, 24.78], [8.756, 1.26, 18.307], [0.43, 3.41, 23.389], [0.433, 7.194, 24.775], [2.24, 10.152, 21.392], [3.856, 2.818, 14.67], [7.531, 6.181, 21.109], [5.69, 0.652, 25.153], [3.933, 3.404, 23.387], [2.183, 5.901, 25.141], [9.186, 9.78, 23.682], [7.429, 5.936, 23.198], [2.182, 4.524, 23.676], [7.431, 3.409, 23.391], [0.425, 5.934, 23.195], [3.578, 7.809, 20.537], [2.172, 5.101, 21.588], [6.812, 10.354, 19.464], [5.635, 8.63, 20.058], [5.76, 4.703, 21.514], [2.184, 8.34, 25.207], [0.76, 1.843, 19.112], [3.953, 0.942, 21.051], [9.155, 1.943, 21.048], [5.684, 5.901, 25.154], [1.084, 4.891, 19.198], [5.684, 8.342, 25.212], [0.319, 5.824, 20.985], [5.689, 9.776, 23.684], [7.442, 0.685, 23.2], [0.386, 0.994, 20.956], [4.017, 5.972, 21.161], [5.682, 4.527, 23.681], [6.93, 5.296, 19.218], [9.181, 3.094, 25.208], [2.184, 0.651, 25.149], [7.435, 7.19, 24.783], [2.182, 3.092, 25.206], [4.165, 7.929, 16.165], [9.619, 9.668, 16.79], [0.436, 8.66, 23.385], [9.18, 5.902, 25.151], [2.187, 9.776, 23.682], [9.601, 3.514, 13.925], [7.718, 3.589, 13.486], [-0.416, 6.956, 19.05], [0.352, 3.473, 15.23], [3.932, 4.631, 19.634], [7.171, 2.795, 15.376], [4.146, 2.137, 19.243], [1.978, 8.281, 18.182], [2.565, 1.696, 16.012], [2.95, 10.154, 14.669], [7.645, 7.95, 19.933], [0.434, 5.218, 16.142], [4.424, 1.132, 16.456], [1.38, 2.067, 14.708], [9.131, 4.788, 21.454], [8.221, 4.733, 17.074], [9.278, 7.229, 21.575], [6.233, 0.795, 12.227], [4.504, 5.182, 13.635], [9.445, 8.366, 20.169], [10.014, 6.363, 13.808], [-0.154, 0.534, 17.85], [1.24, 7.611, 15.753], [4.155, 10.128, 19.372], [5.535, 1.703, 14.899], [0.172, 9.937, 19.474], [5.963, 2.744, 13.046], [3.038, 5.961, 17.43], [5.763, 7.161, 21.43], [1.972, 4.555, 14.401], [1.159, 6.298, 14.439], [7.897, 8.886, 16.244], [4.178, 6.812, 12.604], [8.199, 2.788, 17.154], [2.31, 2.998, 17.179], [2.166, 8.811, 19.981]]}, "run_times": ["melt and quench of 2 cells with the learned potential PET-MAD, 64 runs (180 atoms): 2,502 to 6,397 s each on 4 vCPUs (AMD EPYC, Intel Xeon).", "r²SCAN relaxation, 127 runs (180 atoms): 124 to 801 s each on 16 vCPUs (AMD EPYC, Intel Xeon).", "HSE06 single point, 4 runs (180 atoms): 538 to 1,555 s each on 16 vCPUs (AMD EPYC, Intel Xeon)."]}